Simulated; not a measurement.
{"formula": "Ba3SnO", "space_group": "Pm-3m", "property": "pair of antisites", "of": {"defect": "Ba and Sn on each other's sites", "charge": 0}, "method": {"name": "r²SCAN+rVV10 supercell, relaxed in a fixed cell", "program": "dft", "known_error": "It wasn't checked against measurement; in seven tests a larger cell changed it by up to 0.34 eV, and may change it by more where the two atoms aren't neighbours or leave their sites."}, "notes": ["Two nearby atoms of unlike elements, from among Ba and Sn, were exchanged in a supercell of 50 atoms that repeats every 12.2 Å, and all atoms were relaxed in the fixed cell.", "The values leave out spin–orbit coupling."], "caution": "The crystal's structure or ground state is in some doubt; see the notes after the results.", "structure": {"cell": {"a": 5.436}, "sites": [["Ba", "3c", 0, 0.5, 0.5], ["Sn", "1a", 0, 0, 0], ["O", "1b", 0.5, 0.5, 0.5]], "relaxed_in": "r²SCAN+rVV10", "starting_structure": "a measured one from the Crystallography Open Database"}, "values": {"energy_to_exchange_two_nearby_atoms_eV": 6.01}, "ground_state": {"method": "r²SCAN+rVV10", "program": "dft", "energy_above_hull_meV_per_atom": 0, "magnetic_order": "none"}, "notes_on_the_results": {"notes": ["The pair is Ba–Sn (3.84 Å), whose exchange takes 6.01 eV.", "The mean distance to the atoms that were nearest to each site goes from 2.72 to 2.86 Å with Sn on Ba's site and from 3.84 to 3.98 Å with Ba on Sn's site. The only distance that shortens by 0.4 Å or more, to under 3.6 Å, is Sn–Sn, from 3.84 to 3.25 Å. One Sn atom moves by 0.7 Å.", "A learned potential (PET-OMat) gave DFT its first guess. It also pushed the atoms around this pair to look for other minima, and the lowest that it reached in that way led DFT to a higher form. Also relaxed: the same pair from a pushed guess, 0.06 eV higher.", "The remaining notes are on the crystal's structure and ground state.", "The ground state's bands, in r²SCAN+rVV10, touch or overlap only slightly, and that functional can close a real gap."]}, "run_times": {"this_property": ["The learned potential PET-OMat, relaxations of a supercell with an antisite pair (50 atoms, 1 defect position): 52 s on 16 vCPUs (AMD EPYC).", "r²SCAN+rVV10 relaxation in a fixed cell, 3 runs (50 atoms, 18 k-points): from 7.6 min (9 steps) to 17 min (11 steps) on 16 vCPUs (AMD EPYC), summing to 39 min.", "r²SCAN+rVV10 single point, 3 runs: from 17 s (5 atoms, 1,000 k-points) to 9.5 min (50 atoms, 100 k-points) on 16 vCPUs (AMD EPYC), summing to 19 min.", "r²SCAN+rVV10 single point (5 atoms, 180 k-points): 11 s on 4 vCPUs (AMD EPYC).", "Together these used 16 vCPU-hours.", "Its runs, timed or not, include those on the perfect crystal."]}}